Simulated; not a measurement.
{"what": "One Xe atom of 25 eV hits bare Mo(110), along the normal, as an ion from a plasma would", "aimed_at": "a point 0.1 Å from the highest Mo atom", "series": "Other records change one of the energy, the projectile, the angle, the aim and the surface.", "method": "Born–Oppenheimer dynamics on r²SCAN forces from plane-wave PAW DFT in VASP, at a cutoff of 400 eV, with the PAW files Mo_sv_GW and Xe_GW, the Γ point, Gaussian smearing of 0.2 eV and no dipole correction. Our script moved the atoms by velocity Verlet, with a varying time step. The slab was relaxed in r²SCAN, to forces of 0.03 eV/Å, and starts at rest, with no thermal or zero-point motion. The Xe arrives as a neutral atom with 25 eV far from the surface, and stands for an ion that has been neutralised on its way in. The atoms at the slab's back are on weak springs, with friction and a mass of at least 16 daltons, so that they take up the shock as a deep solid would. Atoms over 5.4 Å to the side of the first contact have a weaker friction, which takes up what would have spread sideways, unless the projectile has touched them or they're off their sites. Spin-polarised states are tried as atoms come loose, but only for H and for those with two or more unpaired electrons when free, and not always for fast ones, which can be taken out from 1 Å beyond a bond's length. If a trial's state is lower, and the atom or group that gains the moment is loose, that gets the difference back as motion, having been pulled back by too high a state. Otherwise the difference is lost. Whatever comes clear of the slab is taken out of the cell, and its energy is corrected for the rest of its way by calculating it and the slab apart. The run ends 60 fs after the last atom had 1 eV or was on its way out, or at a limit of time or steps. It goes on for up to 510 fs after the hardest collision while a halogen, or a projectile heavier than He, is driven in and most of the energy is potential, since it may then rebound. This one first stopped at 487 fs, and was continued in case a displaced atom had been slow only at its turning point. If a bond has changed, an atom other than H is over 2 Å from its place, or the slab has gained or lost an atom, it's then relaxed with its back held, which is a sudden quench.", "surface": "The slab was cut from the bulk crystal, with 5 atomic layers. The lowest 2 are held at the bulk's places. For this impact it was repeated sideways, to 2.17 times the area. The cell is Mo₁₃₀, over 182 Å², and 8.8 Å thick. Here only 26 atoms count as its back, and the rest are free.", "known_errors": "This is one trajectory, and no yield or mean. The first collision changes smoothly with the aim and the energy, but what leaves and what damage stays can change wholly with a shift of a few tenths of an Å, as a real surface's vibrations would bring. The surface is undamaged, where one under a plasma is soon disordered. The electrons stay in their ground state, so an ion's neutralisation energy and any heating of the electrons are left out. The usual cells' sizes and frictions were tested with the learned potential NEP89 and a ZBL repulsion, on 780 impacts of Ar at 25 to 75 eV on 13 surfaces, against cells of about 800 to 1,500 atoms, which for the amorphous ones were wider but no deeper. The projectile's fate was the same in 97%, and the energy that it kept differed by a mean 0.4% of the impact's. Where either cell lost an atom off its top, both lost as many in about 70%. The counts of broken bonds differed by 28% of their mean. In r²SCAN this method passed our check against measured scattering and trapping of noble gases on Pt and W, which doesn't test damage or sputtering. For Xe of 4 to 14 eV on Pt(111), the 89 of 96 trajectories that left at the measured angles lost a mean 47% of their energy, against 53% measured at 800 K (Rettner, Barker and Bethune, Phys. Rev. Lett. 67, 2183 (1991), read off a later replot). Their mean error was 11% of the loss, and 34% of its larger changes, of which 94% had the right sign. That met the mark that we had set beforehand. Of He atoms of 8, 15 and 25 eV on W(100), in a narrower cell of 64 atoms with the c(2×2) reconstruction, 0 of 32, 4 of 32, 9 of 32 weren't reflected, which a thin slab and a short run overstate, against 1%, 6%, 20% measured (van Gorkum and Kornelsen, Radiat. Eff. 52, 25 (1980)). That met the mark that we had set beforehand.", "doubts": ["Some of these results are doubtful; see the notes after them."], "depths": "Depths count down from the host's top, which is the highest atom of its own elements in the slab at rest, outside any loose molecule, and are negative above that. Bonds are judged by distance.", "first_atoms_near_the_line_of_flight_in_r²SCAN": [{"atom": "Mo", "depth_Å": 0.0, "off_the_line_by_Å": 0.1, "bonded_to": "10 Mo", "its_shortest_bond_Å": 2.64, "Bader_charge_e": -0.06}, {"atom": "Mo", "depth_Å": 2.12, "off_the_line_by_Å": 1.47, "bonded_to": "14 Mo", "its_shortest_bond_Å": 2.64, "Bader_charge_e": 0.06}, {"atom": "Mo", "depth_Å": 2.12, "off_the_line_by_Å": 1.67, "bonded_to": "14 Mo", "its_shortest_bond_Å": 2.64, "Bader_charge_e": 0.06}, {"atom": "Mo", "depth_Å": 4.37, "off_the_line_by_Å": 0.1, "bonded_to": "14 Mo", "its_shortest_bond_Å": 2.72, "Bader_charge_e": 0.02}], "outcome_in_r²SCAN": "The Xe is reflected, and keeps 4.71 eV (18.8% of its energy). Nothing else leaves within 565 fs. No bond is left broken or new.", "the_trajectory_in_r²SCAN": {"fs": 565, "steps": 128, "the_projectile's_greatest_depth_Å": -1.34, "its_closest_approaches_Å": {"Mo": 1.86}, "what_came_clear": [{"what": "Xe", "through": "the top", "clear_after_fs": 427, "kinetic_energy_far_away_eV": 4.71, "degrees_from_the_normal": 25, "turned_by_degrees": 155, "cost_of_the_rest_of_its_way_when_taken_out_eV": 0.05}], "greatest_kinetic_energy_of_one_of_the_slab's_atoms_eV": {"Mo": {"in_the_trajectory": 16.54, "from_a_head-on_collision_of_two_free_atoms": 24.4}}, "where_the_energy_is_at_the_end_eV": {"the_motion_of_all_that_left": 4.71, "the_motion_of_all_that_stayed": 3.8, "potential_energy": 5.54, "taken_up_by_friction": 10.41, "lost_by_the_total's_error": 0.54}, "some_steps": {"columns": ["fs", "the projectile's depth, Å", "its kinetic energy, eV", "its nearest atom, Å", "the slab's kinetic energy, eV", "the potential energy, eV"], "rows": [[1.3, -4.57, 25.05, "Mo 4.57", 0.0, -0.05], [11.6, -3.95, 25.08, "Mo 3.95", 0.0, -0.08], [22.3, -3.3, 25.08, "Mo 3.30", 0.0, -0.08], [33.0, -2.65, 24.58, "Mo 2.65", 0.01, 0.41], [44.2, -2.01, 18.34, "Mo 2.03", 0.47, 6.16], [52.2, -1.66, 6.39, "Mo 1.86", 6.68, 12.04], [84.9, -1.38, 0.11, "Mo 3.02", 14.15, 10.7], [128.6, -1.35, 0.08, "Mo 3.06", 7.73, 17.13], [211.8, -1.61, 0.29, "Mo 3.19", 6.58, 14.87], [294.2, -2.27, 0.98, "Mo 2.69", 12.6, 5.36], [358.3, -3.46, 4.78, "Mo 2.93", 4.32, 8.51], [407.1, -4.64, 4.79, "Mo 4.31", 5.05, 6.99], [450.8, null, null, null, 3.37, 7.94], [534.8, null, null, null, 4.21, 5.64]]}}, "the_hardest_collision": {"about": "The step with the greatest force on the projectile, before anything had left. Its potential energy counts from the slab at rest and the projectile far away, and is a single point in each method on r²SCAN's structures. ", "fs": 52.2, "depth_Å": -1.66, "nearest_atom": "Mo", "distance_Å": 1.86, "r²SCAN_force_eV_per_Å": 42.9, "the_projectile's_kinetic_energy_eV": 6.39, "potential_energy_eV": {"r²SCAN": 12.04, "r²SCAN+rVV10": 11.71, "PBEsol": 11.03, "RPBE": 12.59}, "the_methods'_spread": "1.56 eV, which is 6% of the impact's energy"}, "starting_structure": {"about": "36 atoms at and beneath the first contact, relaxed in r²SCAN. All places are in Cartesian Å, with x and y from the aim, and z from the host's top. The line of flight crosses x = y = 0 at z = 0.00.", "cell": [[8.532, -10.725, 0.0], [13.745, 4.022, 0.0], [0.0, 0.0, 22.8]], "atoms": ["Mo -0.09 -0.03 0.00", "Mo 2.28 -1.37 0.00", "Mo 0.38 2.65 0.00", "Mo -0.57 -2.71 0.00", "Mo -2.46 1.31 0.00", "Mo 2.75 1.31 0.00", "Mo -2.94 -1.37 0.00", "Mo 1.80 -4.06 0.00", "Mo -1.99 3.99 0.00", "Mo 5.12 -0.03 0.00", "Mo 3.22 3.99 0.00", "Mo -3.41 -4.06 0.00", "Mo -5.31 -0.03 0.00", "Mo 4.65 -2.72 0.00", "Mo 0.85 5.33 0.00", "Mo 1.33 0.64 -2.12", "Mo -1.52 -0.70 -2.12", "Mo 0.85 -2.04 -2.12", "Mo -1.04 1.98 -2.12", "Mo 3.70 -0.70 -2.12", "Mo 1.80 3.32 -2.12", "Mo -1.99 -3.39 -2.12", "Mo -3.89 0.64 -2.12", "Mo 4.17 1.98 -2.12", "Mo 3.22 -3.39 -2.12", "Mo -0.57 4.66 -2.12", "Mo 0.38 -4.73 -2.12", "Mo -3.41 3.32 -2.12", "Mo -4.36 -2.04 -2.12", "Mo -0.09 -0.03 -4.37", "Mo 2.28 -1.37 -4.37", "Mo 0.38 2.65 -4.37", "Mo -0.57 -2.71 -4.37", "Mo -2.46 1.31 -4.37", "Mo 2.75 1.31 -4.37", "Mo -2.94 -1.37 -4.37"]}, "notes_on_the_results": {"doubts": ["The total energy fell by up to 0.54 eV (2% of the impact's energy)."]}, "run_times": ["r²SCAN relaxation in VASP, 2 runs (130 atoms): 4,029 to 4,378 s each on 32 vCPUs (AMD EPYC).", "single points of a free atom or molecule in VASP, in several spin states (r²SCAN) (1 atoms): 139 s on 16 vCPUs (AMD EPYC).", "a leg of a r²SCAN trajectory in VASP, 6 runs (131 atoms): 8,828 to 13,243 s each on 32 vCPUs (AMD EPYC, Intel Xeon).", "r²SCAN relaxation in VASP, after an impact, 2 runs (130 atoms): 4,046 to 6,662 s each on 32 vCPUs (AMD EPYC, Intel Xeon).", "single points in VASP (r²SCAN, r²SCAN+rVV10, PBEsol, RPBE), 2 runs (130 to 131 atoms): 1,971 to 2,795 s each on 32 vCPUs (AMD EPYC).", "single points of a free atom or molecule in VASP, in several spin states (r²SCAN, r²SCAN+rVV10, PBEsol, RPBE) (1 atoms): 111 s on 16 vCPUs (AMD EPYC).", "r²SCAN single point in VASP, with Bader's charges by critic2 (130 atoms): 1,314 s on 32 vCPUs (AMD EPYC)."]}